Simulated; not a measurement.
{"formula": "MgZrNi2Bi2", "space_group": "I-42d", "property": "surface energy and band edges", "of": {"face": "(1 0 1)", "termination": "half a plane of Ni, with MgBi at 0.68 Å beneath it as cut"}, "method": {"name": "r²SCAN on a slab, with HSE06 for the band edges that are marked so", "program": "dft", "known_error": "In our tests on ten faces, ionisation energies were on average 0.4 eV off in HSE06 and 0.8 in r²SCAN, and up to 1.1 and 1.7 too low (MgO), and seven faces' affinities 0.3 and 0.4 eV off on average, and up to 0.9 and 1.2; the surface energy is untested."}, "notes": ["The slab has no spin, so any moment that Ni would take up at the face is left out.", "The band edges given are the crystal's own.", "The surface stress is rough: in our test on one face of a metal, it went from 0.8 to 1.9 N/m with the mesh and the thickness.", "The cut leaves half of one plane on each side, and a face that ends in a whole plane can have very different values.", "The cut breaks 9.3 Mg–Bi (3.04 to 3.11 Å), 9.3 Ni–Bi (2.68 to 2.71 Å), 4.6 Zr–Bi (3.11 Å) and 2.3 Zr–Ni (2.64 Å) bonds per nm², besides 6.9 Mg–Ni (2.75 Å) contacts, for the two new faces together.", "The slab is bare and stoichiometric. A learned potential (PET-OMat) chose its cut and starting positions, from which r²SCAN relaxed it, with its middle held. A reconstruction may have been missed.", "The remaining notes are on the crystal's structure and ground state.", "Without spin–orbit coupling, the gap in r²SCAN of a compound of Pb, Bi or Po can be far wider than the real one, as it is in PbTe and Bi₂Te₃."], "caution": "Some of these results are doubtful; see the notes after them.", "structure": {"cell": {"a": 6.218, "c": 12.434}, "sites": [["Mg", "4a", 0, 0, 0], ["Zr", "4b", 0, 0, 0.5], ["Ni", "8d", 0.2651, 0.25, 0.125], ["Bi", "8c", 0, 0, 0.2447]], "relaxed_in": "r²SCAN", "starting_structure": "a calculated one from the Open Quantum Materials Database", "slab": {"atoms": 72, "thickness_A": 16.7, "surface_cell": {"a": 6.22, "b": 13.9, "gamma": 90.0}}}, "values": {"surface_energy_J_per_m2": 1.26, "ionisation_energy_eV": 3.95, "electron_affinity_eV": 3.67, "ionisation_energy_hse06_eV": 3.93, "electron_affinity_hse06_eV": 3.62, "work_function_eV": 4.06, "gap_at_face_eV": 0.0, "tensile_surface_stress_averaged_over_directions_N_per_m": 1.0, "outer_atoms_move_out_from_slab_middle_A": {"Ni": -0.34}}, "ground_state": {"method": "r²SCAN", "program": "dft", "energy_above_hull_meV_per_atom": 0, "magnetic_order": "none"}, "notes_on_the_results": {"notes": ["The face has states of its own at the Fermi level. Moments or a larger reconstruction could open a gap and lower the energy.", "In the slab's middle the Fermi level lies 0.1 eV under the crystal's gap. In a thick crystal, charge would pass between the face and the inside and bend the bands, so the ionisation energy and the affinity may be too low by about as much.", "HSE06 was run on a mesh that is coarse for a slab with no gap, so its band edges are less sure.", "The values leave out spin–orbit coupling, which takes the crystal's gap from 0.28 to 0.28 eV, and can move both band edges.", "Another cut of this face gives 1.26 J/m², as the mean of its two sides."]}, "run_times": {"this_property": ["The learned potential PET-OMat, first guess at the structure, which DFT may not use (12 atoms): 7 s on 4 vCPUs (Intel Xeon).", "The learned potential PET-OMat, screening and relaxations of candidate slabs, 4 runs (at most 128 atoms): from 26 s (1 face) to 4.7 min (12 faces) on 16 vCPUs, summing to 6.9 min.", "r²SCAN relaxation in a fixed cell, 13 runs (cell with vacuum): from 21 s (24 atoms, 16 k-points, 5 steps) to 3.6 min (72 atoms, 18 k-points, 5 steps) on 16 vCPUs (AMD EPYC), summing to 14 min.", "r²SCAN single point, 20 runs: from 16 s (36 atoms, 9 k-points, cell with vacuum) to 3.1 min (72 atoms, 36 k-points, cell with vacuum) on 16 vCPUs (AMD EPYC), summing to 22 min.", "r²SCAN single point, 5 runs: from 18 s (12 atoms, 128 k-points) to 47 s (12 atoms, 140 k-points) on 4 vCPUs (AMD EPYC), summing to 2.7 min.", "r²SCAN single point with band energies, 4 runs (cell with vacuum): from 40 s (36 atoms, 25 k-points, bands at 16 k-points) to 4.5 min (72 atoms, 36 k-points, bands at 14 k-points) on 16 vCPUs (AMD EPYC), summing to 9.8 min.", "r²SCAN single point with band energies (12 atoms, 75 k-points, bands at 1 k-point): 12 s on 4 vCPUs (AMD EPYC).", "HSE06 single point, 6 runs: from 29 s (12 atoms, 75 k-points) to 7.5 min (48 atoms, 8 k-points, cell with vacuum) on 16 vCPUs (AMD EPYC), summing to 15 min.", "HSE06 single point with band energies, 2 runs (12 atoms, 75 k-points, bands at 3 k-points): 71 to 90 s each on 16 vCPUs (AMD EPYC).", "Together these used 19 vCPU-hours.", "These runs were for 5 cuts of its faces together."]}}